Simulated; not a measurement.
{"formula": "MnGa2MoO8", "space_group": "Cmmm", "property": "orbital make-up of the electronic states", "method": {"name": "r²SCAN+U (U = 1.7 eV on Mn and 2.7 eV on Mo), with Löwdin's projections of the states", "program": "our DFT code", "known_error": "In our tests on eleven compounds of Cr to Ni, VASP's U, which acts on other orbitals than our DFT code's, gave the d states 1 to 9 points more of the valence edge, in one made the lowest empty state another band's, and moved the d states' centre up by up to 0.4 eV and the anion's p down by up to 0.6 in the five where those were compared, while another choice of orbitals often changes a share by 10 to 60% of itself."}, "notes": ["Our DFT code projects the states on free atoms' orbitals, made orthogonal by Löwdin's method, and our own script averages over energy, so counts and shares are approximate.", "A shell's centre is the mean energy of the middle 80% of its filled states, over all its element's atoms, and its marks are the means around their 10% and 90% points. Its count includes its share of the bonds, so a formally empty shell has one too.", "What a shell has below the lowest energy that is counted, as in the 2s bands of N, O and F, is left out, so its count can be short.", "Energies are from the valence-band top, and states are counted down to −12 eV, or −17 for Ga 4s. A shell may have gaps between its marks, so its centre is a mean and needn't be a level. Weight in a distant band can pull a mark far out, and the centre too.", "The U lowers the filled states of the shell that it acts on and raises the empty ones, so these figures depend on its size.", "The shares of the highest filled and the lowest empty state are means over any states that are degenerate with them. Those within 0.3 eV can differ, since a flatter band nearby can outweigh that state.", "The rest of the states lies in shells that aren't named, such as most elements' outer s, or in no orbital, as between the atoms. Most metals' empty p shells aren't projected on, so their neighbours' counts and shares take in part of that weight.", "The remaining notes are on the crystal's structure and ground state.", "In our tests on oxides, the gap in r²SCAN with a U missed measured ones by 0.5 eV on average, and was about as often too wide as too narrow.", "r²SCAN+U can choose the wrong magnetic order, or give one to a crystal that really has none."], "structure": {"cell": {"a": 6.314, "b": 6.623, "c": 5.837}, "sites": [["Mn", "2a", 0, 0, 0], ["Ga", "4l", 0, 0.5, 0.2426], ["Mo", "2d", 0, 0, 0.5], ["O", "4g", 0.2971, 0, 0], ["O", "4h", 0.3037, 0, 0.5], ["O", "8n", 0, 0.1879, 0.2527]], "relaxed_in": "r²SCAN+U (U = 1.7 eV on Mn and 2.7 eV on Mo)", "starting_structure": "a calculated one from the Alexandria database"}, "values": {"filled_shells": {"Mn 3d": {"electrons_per_atom": 4.8, "centre_eV": -4.22, "lower_mark_eV": -6.1, "upper_mark_eV": -1.6}, "Ga 4s": {"electrons_per_atom": 0.5, "centre_eV": -6.13, "lower_mark_eV": -7.3, "upper_mark_eV": -3.1}, "Ga 4p": {"electrons_per_atom": 0.7, "centre_eV": -4.18, "lower_mark_eV": -6.3, "upper_mark_eV": -1.8}, "Mo 4d": {"electrons_per_atom": 3.2, "centre_eV": -4.93, "lower_mark_eV": -6.8, "upper_mark_eV": -2.5}, "O 2p": {"electrons_per_atom": 4.9, "centre_eV": -2.99, "lower_mark_eV": -6.0, "upper_mark_eV": -0.8}}, "shares_within_0.3_eV_of_the_valence_band_top_percent": {"O 2p": 93, "Mn 3d": 5, "the rest": 1}, "shares_within_0.3_eV_of_the_conduction_band_bottom_percent": {"Mo 4d": 51, "Mn 3d": 25, "O 2p": 14, "Ga 4s": 3, "the rest": 6}, "shares_of_the_highest_filled_state_percent": {"O 2p": 98, "Mo 4d": 1, "the rest": 1}, "shares_of_the_lowest_empty_state_percent": {"Mo 4d": 51, "Mn 3d": 30, "O 2p": 9, "Ga 4s": 4, "the rest": 6}}, "ground_state": {"method": "r²SCAN+U", "program": "our DFT code", "energy_above_hull_meV_per_atom": 58, "magnetic_order": "antiferromagnetic"}, "run_times": {"this_property": ["Our DFT code, r²SCAN+U single point with density of states (24 atoms, 96 k-points, 768-point k-mesh for the density of states, spin-polarised): 59 s on 16 vCPUs (AMD EPYC)."]}}